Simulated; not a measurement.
{"formula": "Li3CuO3", "space_group": "P4_2/mnm", "property": "band gap", "method": {"name": "HSE06, without phonons or spin–orbit coupling, but for the values that name the coupling", "program": "dft", "known_error": "In our one test on a compound with trivalent Cu, Ag or Au, the mixed-valent AgO, HSE06's gap was a few tenths of an eV narrower than the measured one, though it often overstates other metals' gaps between d levels."}, "notes": ["If this gap lies between the filled and the empty d levels of Cu, HSE06 may overstate it, since in pyrite it sets such levels over 1 eV farther apart than GW does (Zhang and Jiang, 2021, Front. Chem. 9, 747972)."], "values": {"band_gap_eV": 2.93, "gap_type": "indirect", "valence_top_at": "Γ", "conduction_bottom_at": "A", "least_direct_gap_eV": 3.08, "least_direct_gap_at": "A", "band_gap_with_spin_orbit_eV": 2.93}, "measured": ["Measured on Li3CuO3 (phase not stated): band gap 0.88 eV (298 K, n-type)."], "structure": {"cell": {"a": 8.658, "c": 3.563}, "sites": [["Li", "4f", 0.167, 0.167, 0], ["Li", "8i", 0.1404, 0.603, 0], ["Cu", "4f", 0.3867, 0.3867, 0], ["O", "4g", 0.3985, 0.6015, 0], ["O", "8i", 0.1776, 0.3877, 0]], "relaxed_in": "r²SCAN", "starting_structure": "a calculated one from the Materials Project"}, "ground_state": {"method": "r²SCAN", "program": "dft", "energy_above_hull_meV_per_atom": 0, "band_gap_eV": 1.59, "magnetic_order": "none"}, "notes_on_the_results": {"notes": ["Spin–orbit coupling doesn't change the gap in r²SCAN on this structure, and so is taken not to change HSE06's.", "In hindsight, the test on AgO probably shows no error of HSE06's."]}, "run_times": {"this_property": ["HSE06 single point with band energies (28 atoms, 32 k-points, bands at 4 k-points): 35 s on 16 vCPUs (AMD EPYC).", "r²SCAN+SOC single point with band energies (28 atoms, 32 k-points, with a search for the band edges over many further k-points): 14 s on 16 vCPUs (AMD EPYC).", "Together these used 13 vCPU-minutes.", "Of these, the runs added for a study of the band edges with spin–orbit coupling (methods run: r²SCAN+SOC) used 3.7 vCPU-minutes.", "A calculation may also rest on runs that weren't added for it."]}}